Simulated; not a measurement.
{"formula": "Ta3V3B4", "space_group": "Amm2", "property": "optical response and colour of a metal", "method": {"name": "r²SCAN", "program": "dft", "known_error": "In our tests on 21 metals, its reflectance near 633 nm missed the measured one by 4 percentage points in the median, but by 19 to 28 in copper, TiN and AuAl₂, and in an earlier test by 38 in VN."}, "notes": ["The spectrum is that of independent particles, without local fields or spin–orbit coupling. The free electrons' damping isn't calculated, but taken as 0.1 eV. The transitions between bands are smeared by 0.1 eV, and their lifetimes, which would smooth peaks and dips, are left out.", "A reflectance is a flat surface's at normal incidence, and the colour is that of its mirror reflection in daylight. They and ε are means over polarisations. The film is free-standing and has that mean ε, and the sunlight is AM1.5G. The sphere is far smaller than the wavelength, and a value for a range is a mean over photon energy.", "The lowest plasmon is taken as the first energy at which ε₁ rises through zero with an ε₂ under 2, or under 5 if that zero is sharp. The strongest peak of energy loss can lie far higher. Over 8 eV ε₁ often grazes zero, so the plasmon can be many eV wide, and another zero could have counted. Its energy hasn't been tested against measurement."], "values": {"unscreened_plasma_energy_of_free_electrons_eV": 4.15, "least_unscreened_plasma_energy_over_polarisations_eV": 3.85, "polarisation_of_plasmon_and_onset": "along a", "lowest_plasmon_eV": 23.21, "interband_onset_eV": null, "reflectance_percent": {"450 nm": 49, "550 nm": 52, "633 nm": 54, "650 nm": 54}, "permittivity_at_633_nm": {"ε1": 3.4, "ε2": 23}, "interband_ε2": {"0.5 eV": 46, "0.75 eV": 42, "1 eV": 41, "1.25 eV": 30, "1.5 eV": 27, "2 eV": 22, "3 eV": 17, "5 eV": 12}, "colour_CIELAB": {"L*": 77, "a*": 1, "b*": 3, "C*": 3}, "sunlight_absorbed_by_an_opaque_piece_percent": 43, "daylight_through_a_10_nm_film_percent": 22, "width_of_hyperbolic_range_eV": 0.0, "absorption_of_a_small_sphere_in_water_um2_per_um3": {"400 to 700 nm": 12, "700 to 1350 nm": 4.7}, "mean_interband_ε2_from_800_to_2500_nm": 37}, "structure": {"cell": {"a": 3.191, "b": 8.39, "c": 8.375}, "sites": [["Ta", "2a", 0, 0, 0], ["Ta", "4d", 0, 0.1809, 0.3229], ["V", "2a", 0, 0, 0.6423], ["V", "4e", 0.5, 0.2459, 0.573], ["B", "2b", 0.5, 0, 0.2119], ["B", "2b", 0.5, 0, 0.4374], ["B", "4e", 0.5, 0.1074, 0.8159]], "relaxed_in": "r²SCAN", "starting_structure": "a calculated one from the Alexandria database"}, "ground_state": {"method": "r²SCAN", "program": "dft", "energy_above_hull_meV_per_atom": 26, "magnetic_order": "none"}, "notes_on_the_results": {"notes": ["The free electrons' plasma energy is 4.15 eV (4.7 along a, 3.9 along b and 3.9 along c). The plasmon is given for light polarised along a, where the crystal conducts best. That polarisation's ε₁ first rises through zero at 1.27 eV, but with an ε₂ of 19 that is too damped to count as a plasmon. The lowest zero that is sharp, or has little loss, is the plasmon at 23.21 eV.", "For light polarised along a, the ε₂ of the transitions between bands is already over 1 at 0.3 eV, the lowest energy that is looked at, so no onset is given. A clear window, in which it stays under 1 just above the plasmon, is looked for only where the plasmon lies under 5 eV.", "At 633 nm, depending on the polarisation, it reflects 51% along a, 55% along b and 56% along c, a contrast of 5 points.", "The absorption of a small sphere of it in water has no strong, clear peak between 0.5 and 5 eV, but rises to 41 μm² per μm³ by 5 eV. The sphere's plasmon needs ε₁ near −3.5 and a small ε₂.", "From 0.55 eV to 1.26 eV, ε₁ is negative for one polarisation and positive for another, and that is the widest of several such stretches. But to count as hyperbolic it has to be larger in size than ε₂ in both, and no such range is 0.05 eV wide. Within that stretch it comes nearest at 0.79 eV, where ε is −19 + 36i along a, 9.4 + 50i along b and 15 + 52i along c."]}, "run_times": {"this_property": ["r²SCAN single point with independent-particle optics (10 atoms, 512 k-points, 114 bands, k·p interpolation between the k-points): 2.3 min on 4 vCPUs (AMD EPYC)."]}}